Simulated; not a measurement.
{"formula": "Y2Bi", "space_group": "P4/nmm", "property": "magnetic ground state among collinear orders", "method": {"name": "r²SCAN+rVV10", "program": "dft", "known_error": "On metals with no moment on V to Ni or in an f shell in our tests, it told rightly whether a magnet has a net moment or is an antiferromagnet in 4 of 7, gave moments to 7 of 18 that have no magnetic order, and made weak magnets' moments several times too large. Its competing phases and elements may have used any of our builds. Put on one zero, their energies agreed within 0.13 meV per atom in nine of ten, but about one magnetic run in fifty ended in another state."}, "notes": ["The moments are spins alone, and a site's is that within a sphere whose radius is about 0.4 of its atom's shortest bond.", "A label such as Y1 counts that element's sites, in the structure's order.", "The values with spin–orbit coupling rest on a further run, with no atom moved and the spins started along c. All the others leave it out.", "The polarisation is averaged over about 0.1 eV."], "caution": "Some of these results are doubtful; see the notes after them.", "structure": {"origin_choice": 2, "cell": {"a": 4.529, "c": 8.587}, "sites": [["Y", "2a", 0.75, 0.25, 0], ["Y", "2c", 0.25, 0.25, 0.3497], ["Bi", "2c", 0.25, 0.25, 0.7187]], "relaxed_in": "r²SCAN+rVV10", "starting_structure": "a calculated one from the Open Quantum Materials Database"}, "values": {"magnetic_order": "ferromagnetic", "kind_of_order_is_decided_in_this_method": false, "net_moment_μB_per_formula_unit": 0.32, "magnetisation_T": 0.043, "site_moments_μB": {"Y1": 0.25}, "spin_polarisation_at_fermi_level_percent": 20, "with_spin_orbit": {"sizes_of_spin_moments_μB": {"Y": {"from": 0.02, "to": 0.25}}, "net_spin_moment_μB_per_formula_unit": 0.34}, "without_it_on_the_same_k_points": {"sizes_of_spin_moments_μB": {"Y": {"from": 0.02, "to": 0.24}}, "net_spin_moment_μB_per_formula_unit": 0.34}, "list_of_orders": [{"order": "parallel spins", "energy_meV_per_magnetic_atom": 0}, {"order": "spins opposed in none of the Y1–Y1 pairs at 3.20 Å, none at 4.53 Å and all at 8.59 Å", "energy_meV_per_magnetic_atom": 1.1}, {"order": "spins opposed in half of the Y1–Y1 pairs at 3.20 Å, all at 4.53 Å and none at 8.59 Å", "energy_meV_per_magnetic_atom": 10.7}, {"order": "spins opposed in half of the Y1–Y1 pairs at 3.20 Å, all at 4.53 Å and half at 8.59 Å", "energy_meV_per_magnetic_atom": 11.0}]}, "ground_state": {"method": "r²SCAN+rVV10", "program": "dft", "energy_above_hull_meV_per_atom": 1}, "notes_on_the_results": {"notes": ["By their coarse meshes of k-points, the list's energies can be several meV off.", "Learned potentials relaxed some other structures of this formula and put them higher, and DFT didn't calculate them, so one may still be lower.", "The magnetic order is undecided, since the lowest states are too close to rank with confidence. One of them has opposed spins and no net moment, and the values are for another. DFT often gives a metal weak moments that the real one lacks, so this one's may not be real.", "This is the lowest state found from ten collinear starts. The list's distances and energies, per magnetic atom, are from rougher runs with fewer k-points, on the structure relaxed from parallel spins. With the full k-points, and relaxed only where that promised a gain, the best other state lies 2.8 meV per magnetic atom higher. The list leaves out further states, from +11.9 up. The atoms that count as magnetic here are half of the Y."]}}